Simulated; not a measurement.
{"material": "amorphous Nb₀.₆Sc₀.₄O₂.₁ on GaN", "family": "amorphous insulators on GaN and silicon carbide", "design": {"channel": "GaN", "host": "Nb", "guest": "Sc", "share": 0.4, "nitrogen": 0}, "what": "one periodic stack of amorphous Nb₀.₆Sc₀.₄O₂.₁ and GaN(0001), with two interfaces", "formula": "Ga120Nb20Sc14H18N120O80", "method": "Quenched from the melt with the learned potential PET-MAD, and partly relaxed in r²SCAN with the channel's inner planes held. The barriers use this stack's line-up, HSE06 edges for the channel, and dielectric-dependent PBE0 edges for the vibrating glass. The channel is two mirrored halves, whose backs are capped with hydrogen and face each other across a gap.", "check_against_measurements": {"summary": "Barriers for holes were compared with 18 photoemission values from three groups, mostly of simple oxides on GaN. A change of insulator within one group's values was 0.63 eV off, against 1.03 eV for predicting no change, but among the metal oxides alone it was hardly better than predicting no change. Barriers for electrons failed the same check (1.6 eV off, no better than no change), and oxynitrides, the interface's own dipole and the other properties are unchecked.", "properties": {"barrier for holes": {"bar": "missed, with an error in a change of 0.63 eV, where 0.5 was allowed and predicting no change gives 1.03", "least_change_taken_as_resolved": "0.65 eV"}}, "failed": {"barrier for electrons": "an error in a change of 1.63 eV, against a bar of 0.50 and 1.60 for predicting no change"}}, "known_limit": "Against 12 measured cases on GaN and SiC, ten of this method's conduction edges were within about 0.8 eV, as often high as low. MgO's was about 3 eV too low, and that of an oxide of Al and Ti 1.5 eV too high. So a change in the barrier for electrons between insulators was no better than predicting none.", "caveats": ["By our own rule, a cell is partly crystallised if its cations' strongest Bragg peak is over half a perfect crystal's. Glassy ones have 0.15 to 0.4 of it, and some lie between.", "The hybrid's gaps of these glasses can miss those of real films by about 2 eV either way. Silica's is 9.9 eV against a measured 8.9 (Afanas'ev and Stesmans, 2000), and MgO's barriers on GaN are 2.3 eV for holes and 0.1 for electrons, against a measured 1.2 and 2.8 (Supardan and colleagues, 2019)."], "quench_ps": 13.8, "partly_crystallised": false, "strongest_bragg_peak_of_the_cations": 0.288, "barriers_ev": {"electrons": 1.006, "holes": 1.14}, "r2scan_gap_at_one_k_point_ev": 2.129, "largest_force_left_ev_angstrom": 0.151, "structure_from_learned_potential": {"lattice_angstrom": [[9.567, 5.524, 0.0], [-9.567, 5.524, 0.0], [0.0, 0.0, 53.03]], "sites_fractional": [["Ga", 0.0037, 0.5037, 0.5283], ["Ga", 0.1718, 0.8355, 0.5281], ["Ga", 0.001, 0.9971, 0.5287], ["Ga", 0.1685, 0.3335, 0.5297], ["Ga", 0.3358, 0.6705, 0.5283], ["Ga", 0.3351, 0.1676, 0.5286], ["Ga", 0.5032, 0.5049, 0.5282], ["Ga", 0.669, 0.8366, 0.528], ["Ga", 0.502, 0.0041, 0.5298], ["Ga", 0.6673, 0.337, 0.5307], ["Ga", 0.8316, 0.6653, 0.5309], ["Ga", 0.834, 0.1683, 0.5302], ["N", 0.1699, 0.6692, 0.5159], ["N", 0.3365, 0.0021, 0.5163], ["N", 0.1676, 0.1661, 0.517], ["N", 0.3341, 0.5015, 0.5171], ["N", 0.5019, 0.8381, 0.5166], ["N", 0.502, 0.3359, 0.5173], ["N", 0.6703, 0.6703, 0.5166], ["N", 0.8362, 0.0037, 0.5169], ["N", 0.669, 0.1717, 0.518], ["N", 0.8334, 0.5007, 0.5178], ["N", 0.0001, 0.8292, 0.5176], ["N", 0.0012, 0.3344, 0.5176], ["Ga", 0.1673, 0.6671, 0.4797], ["Ga", 0.3341, 0.0002, 0.48], ["Ga", 0.1669, 0.1667, 0.4803], ["Ga", 0.3332, 0.5, 0.4802], ["Ga", 0.5001, 0.8342, 0.4801], ["Ga", 0.5006, 0.3334, 0.4804], ["Ga", 0.6676, 0.6673, 0.4801], ["Ga", 0.8338, 0.0009, 0.4802], ["Ga", 0.667, 0.1675, 0.4808], ["Ga", 0.8329, 0.5001, 0.4807], ["Ga", 0.9996, 0.8322, 0.4805], ["Ga", 0.0001, 0.3332, 0.4806], ["N", 0.0, 0.5, 0.468], ["N", 0.1667, 0.8333, 0.468], ["N", 0.0, 0.0, 0.468], ["N", 0.1667, 0.3333, 0.468], ["N", 0.3333, 0.6667, 0.468], ["N", 0.3333, 0.1667, 0.468], ["N", 0.5, 0.5, 0.468], ["N", 0.6667, 0.8333, 0.468], ["N", 0.5, 0.0, 0.468], ["N", 0.6667, 0.3333, 0.468], ["N", 0.8333, 0.6667, 0.468], ["N", 0.8333, 0.1667, 0.468], ["Ga", 0.0, 0.5, 0.4311], ["Ga", 0.1667, 0.8333, 0.4311], ["Ga", 0.0, 0.0, 0.4311], ["Ga", 0.1667, 0.3333, 0.4311], ["Ga", 0.3333, 0.6667, 0.4311], ["Ga", 0.3333, 0.1667, 0.4311], ["Ga", 0.5, 0.5, 0.4311], ["Ga", 0.6667, 0.8333, 0.4311], ["Ga", 0.5, 0.0, 0.4311], ["Ga", 0.6667, 0.3333, 0.4311], ["Ga", 0.8333, 0.6667, 0.4311], ["Ga", 0.8333, 0.1667, 0.4311], ["N", 0.1667, 0.6667, 0.4191], ["N", 0.3333, 1.0, 0.4191], ["N", 0.1667, 0.1667, 0.4191], ["N", 0.3333, 0.5, 0.4191], ["N", 0.5, 0.8333, 0.4191], ["N", 0.5, 0.3333, 0.4191], ["N", 0.6667, 0.6667, 0.4191], ["N", 0.8333, 1.0, 0.4191], ["N", 0.6667, 0.1667, 0.4191], ["N", 0.8333, 0.5, 0.4191], ["N", 0.0, 0.8333, 0.4191], ["N", 1.0, 0.3333, 0.4191], ["Ga", 0.1667, 0.6667, 0.3822], ["Ga", 0.3333, 1.0, 0.3822], ["Ga", 0.1667, 0.1667, 0.3822], ["Ga", 0.3333, 0.5, 0.3822], ["Ga", 0.5, 0.8333, 0.3822], ["Ga", 0.5, 0.3333, 0.3822], ["Ga", 0.6667, 0.6667, 0.3822], ["Ga", 0.8333, 1.0, 0.3822], ["Ga", 0.6667, 0.1667, 0.3822], ["Ga", 0.8333, 0.5, 0.3822], ["Ga", 0.0, 0.8333, 0.3822], ["Ga", 1.0, 0.3333, 0.3822], ["N", 0.0, 0.5, 0.3701], ["N", 0.1667, 0.8333, 0.3701], ["N", 0.0, 0.0, 0.3701], ["N", 0.1667, 0.3333, 0.3701], ["N", 0.3333, 0.6667, 0.3701], ["N", 0.3333, 0.1667, 0.3701], ["N", 0.5, 0.5, 0.3701], ["N", 0.6667, 0.8333, 0.3701], ["N", 0.5, 0.0, 0.3701], ["N", 0.6667, 0.3333, 0.3701], ["N", 0.8333, 0.6667, 0.3701], ["N", 0.8333, 0.1667, 0.3701], ["Ga", 0.0, 0.5, 0.3332], ["Ga", 0.1667, 0.8333, 0.3332], ["Ga", 0.0, 0.0, 0.3332], ["Ga", 0.1667, 0.3333, 0.3332], ["Ga", 0.3333, 0.6667, 0.3332], ["Ga", 0.3333, 0.1667, 0.3332], ["Ga", 0.5, 0.5, 0.3332], ["Ga", 0.6667, 0.8333, 0.3332], ["Ga", 0.5, 0.0, 0.3332], ["Ga", 0.6667, 0.3333, 0.3332], ["Ga", 0.8333, 0.6667, 0.3332], ["Ga", 0.8333, 0.1667, 0.3332], ["N", 0.1667, 0.6667, 0.3211], ["N", 0.3333, 1.0, 0.3211], ["N", 0.1667, 0.1667, 0.3211], ["N", 0.3333, 0.5, 0.3211], ["N", 0.5, 0.8333, 0.3211], ["N", 0.5, 0.3333, 0.3211], ["N", 0.6667, 0.6667, 0.3211], ["N", 0.8333, 1.0, 0.3211], ["N", 0.6667, 0.1667, 0.3211], ["N", 0.8333, 0.5, 0.3211], ["N", 0.0, 0.8333, 0.3211], ["N", 1.0, 0.3333, 0.3211], ["H", 0.3333, 1.0, 0.3019], ["H", 0.1667, 0.1667, 0.3019], ["H", 0.3333, 0.5, 0.3019], ["H", 0.5, 0.8333, 0.3019], ["H", 0.6667, 0.6667, 0.3019], ["H", 0.6667, 0.1667, 0.3019], ["H", 0.8333, 0.5, 0.3019], ["H", 0.0, 0.8333, 0.3019], ["H", 1.0, 0.3333, 0.3019], ["Ga", 0.0005, 0.5062, 0.9973], ["Ga", 0.1701, 0.8291, 0.9989], ["Ga", 0.0011, 0.0042, 0.9998], ["Ga", 0.1762, 0.3605, 0.9999], ["Ga", 0.325, 0.6552, 0.0017], ["Ga", 0.3341, 0.1708, 0.0008], ["Ga", 0.5045, 0.5015, 0.0024], ["Ga", 0.666, 0.8337, 0.9999], ["Ga", 0.4998, 0.0016, 0.9991], ["Ga", 0.6676, 0.3367, 0.0008], ["Ga", 0.8342, 0.6712, 0.0005], ["Ga", 0.833, 0.1661, 0.9993], ["N", 0.1632, 0.6652, 0.0131], ["N", 0.332, 0.0008, 0.0117], ["N", 0.1672, 0.1786, 0.0099], ["N", 0.3431, 0.5026, 0.0151], ["N", 0.4947, 0.8303, 0.0105], ["N", 0.5019, 0.3329, 0.0133], ["N", 0.6674, 0.671, 0.0128], ["N", 0.8332, 0.0015, 0.0122], ["N", 0.6683, 0.168, 0.0116], ["N", 0.8344, 0.5021, 0.0121], ["N", 0.0068, 0.8394, 0.011], ["N", 0.998, 0.3366, 0.0102], ["Ga", 0.1653, 0.6664, 0.0492], ["Ga", 0.3329, 0.9994, 0.0486], ["Ga", 0.1668, 0.1687, 0.0482], ["Ga", 0.3343, 0.4999, 0.0506], ["Ga", 0.4992, 0.8329, 0.0484], ["Ga", 0.5005, 0.333, 0.0496], ["Ga", 0.6669, 0.6675, 0.0493], ["Ga", 0.8334, 0.0004, 0.0489], ["Ga", 0.667, 0.1669, 0.0487], ["Ga", 0.8342, 0.5003, 0.0487], ["Ga", 0.0016, 0.8342, 0.0484], ["Ga", 0.9995, 0.3342, 0.0482], ["N", 0.0, 0.5, 0.061], ["N", 0.1667, 0.8333, 0.061], ["N", 0.0, 0.0, 0.061], ["N", 0.1667, 0.3333, 0.061], ["N", 0.3333, 0.6667, 0.061], ["N", 0.3333, 0.1667, 0.061], ["N", 0.5, 0.5, 0.061], ["N", 0.6667, 0.8333, 0.061], ["N", 0.5, 0.0, 0.061], ["N", 0.6667, 0.3333, 0.061], ["N", 0.8333, 0.6667, 0.061], ["N", 0.8333, 0.1667, 0.061], ["Ga", 0.0, 0.5, 0.098], ["Ga", 0.1667, 0.8333, 0.098], ["Ga", 0.0, 0.0, 0.098], ["Ga", 0.1667, 0.3333, 0.098], ["Ga", 0.3333, 0.6667, 0.098], ["Ga", 0.3333, 0.1667, 0.098], ["Ga", 0.5, 0.5, 0.098], ["Ga", 0.6667, 0.8333, 0.098], ["Ga", 0.5, 0.0, 0.098], ["Ga", 0.6667, 0.3333, 0.098], ["Ga", 0.8333, 0.6667, 0.098], ["Ga", 0.8333, 0.1667, 0.098], ["N", 0.1667, 0.6667, 0.11], ["N", 0.3333, 1.0, 0.11], ["N", 0.1667, 0.1667, 0.11], ["N", 0.3333, 0.5, 0.11], ["N", 0.5, 0.8333, 0.11], ["N", 0.5, 0.3333, 0.11], ["N", 0.6667, 0.6667, 0.11], ["N", 0.8333, 1.0, 0.11], ["N", 0.6667, 0.1667, 0.11], ["N", 0.8333, 0.5, 0.11], ["N", 0.0, 0.8333, 0.11], ["N", 1.0, 0.3333, 0.11], ["Ga", 0.1667, 0.6667, 0.1469], ["Ga", 0.3333, 1.0, 0.1469], ["Ga", 0.1667, 0.1667, 0.1469], ["Ga", 0.3333, 0.5, 0.1469], ["Ga", 0.5, 0.8333, 0.1469], ["Ga", 0.5, 0.3333, 0.1469], ["Ga", 0.6667, 0.6667, 0.1469], ["Ga", 0.8333, 1.0, 0.1469], ["Ga", 0.6667, 0.1667, 0.1469], ["Ga", 0.8333, 0.5, 0.1469], ["Ga", 0.0, 0.8333, 0.1469], ["Ga", 1.0, 0.3333, 0.1469], ["N", 0.0, 0.5, 0.159], ["N", 0.1667, 0.8333, 0.159], ["N", 0.0, 0.0, 0.159], ["N", 0.1667, 0.3333, 0.159], ["N", 0.3333, 0.6667, 0.159], ["N", 0.3333, 0.1667, 0.159], ["N", 0.5, 0.5, 0.159], ["N", 0.6667, 0.8333, 0.159], ["N", 0.5, 0.0, 0.159], ["N", 0.6667, 0.3333, 0.159], ["N", 0.8333, 0.6667, 0.159], ["N", 0.8333, 0.1667, 0.159], ["Ga", 0.0, 0.5, 0.1959], ["Ga", 0.1667, 0.8333, 0.1959], ["Ga", 0.0, 0.0, 0.1959], ["Ga", 0.1667, 0.3333, 0.1959], ["Ga", 0.3333, 0.6667, 0.1959], ["Ga", 0.3333, 0.1667, 0.1959], ["Ga", 0.5, 0.5, 0.1959], ["Ga", 0.6667, 0.8333, 0.1959], ["Ga", 0.5, 0.0, 0.1959], ["Ga", 0.6667, 0.3333, 0.1959], ["Ga", 0.8333, 0.6667, 0.1959], ["Ga", 0.8333, 0.1667, 0.1959], ["N", 0.1667, 0.6667, 0.208], ["N", 0.3333, 1.0, 0.208], ["N", 0.1667, 0.1667, 0.208], ["N", 0.3333, 0.5, 0.208], ["N", 0.5, 0.8333, 0.208], ["N", 0.5, 0.3333, 0.208], ["N", 0.6667, 0.6667, 0.208], ["N", 0.8333, 1.0, 0.208], ["N", 0.6667, 0.1667, 0.208], ["N", 0.8333, 0.5, 0.208], ["N", 0.0, 0.8333, 0.208], ["N", 1.0, 0.3333, 0.208], ["H", 0.3333, 1.0, 0.2272], ["H", 0.1667, 0.1667, 0.2272], ["H", 0.3333, 0.5, 0.2272], ["H", 0.5, 0.8333, 0.2272], ["H", 0.6667, 0.6667, 0.2272], ["H", 0.6667, 0.1667, 0.2272], ["H", 0.8333, 0.5, 0.2272], ["H", 0.0, 0.8333, 0.2272], ["H", 1.0, 0.3333, 0.2272], ["O", 0.0819, 0.5575, 0.6442], ["O", 0.4403, 0.0589, 0.8785], ["Nb", 0.9444, 0.7862, 0.8395], ["O", 0.6382, 0.4737, 0.9233], ["O", 0.3525, 0.9512, 0.6607], ["Nb", 0.0158, 0.0148, 0.7243], ["O", 0.5573, 0.8636, 0.876], ["Nb", 0.0116, 0.5764, 0.6741], ["O", 0.4766, 0.6758, 0.6041], ["O", 0.1976, 0.3852, 0.8847], ["O", 0.9592, 0.0744, 0.6675], ["O", 0.7442, 0.6604, 0.6109], ["O", 0.0521, 0.199, 0.7174], ["O", 0.6675, 0.3495, 0.5668], ["Nb", 0.3257, 0.0146, 0.5871], ["O", 0.9923, 0.5311, 0.9626], ["O", 0.6236, 0.9865, 0.6058], ["O", 0.4761, 0.121, 0.6117], ["O", 0.5408, 0.4503, 0.6546], ["O", 0.4855, 0.1713, 0.9254], ["Nb", 0.7132, 0.5913, 0.6458], ["O", 0.9753, 0.0062, 0.9646], ["Sc", 0.189, 0.6234, 0.9465], ["O", 0.1603, 0.1308, 0.879], ["O", 0.4635, 0.3631, 0.8797], ["O", 0.9951, 0.4272, 0.6944], ["Nb", 0.8318, 0.9953, 0.9462], ["O", 0.1182, 0.7522, 0.686], ["Nb", 0.9252, 0.4319, 0.8941], ["Nb", 0.0253, 0.1764, 0.8857], ["O", 0.3291, 0.8399, 0.9165], ["Sc", 0.832, 0.5487, 0.945], ["O", 0.2, 0.9782, 0.9163], ["O", 0.8239, 0.3573, 0.9227], ["O", 0.6503, 0.8363, 0.5624], ["Nb", 0.645, 0.4918, 0.5866], ["O", 0.6656, 0.4022, 0.6159], ["O", 0.0334, 0.5486, 0.5619], ["O", 0.2714, 0.146, 0.6537], ["O", 0.5453, 0.627, 0.8905], ["O", 0.0713, 0.8089, 0.87], ["Nb", 0.0078, 0.987, 0.7974], ["Sc", 0.3493, 0.1697, 0.893], ["O", 0.3418, 0.6767, 0.5634], ["O", 0.5103, 0.0288, 0.9648], ["O", 0.0488, 0.1527, 0.806], ["Sc", 0.9355, 0.8301, 0.5919], ["O", 0.3382, 0.8379, 0.6026], ["Nb", 0.4926, 0.9563, 0.8974], ["Nb", 0.0522, 0.3824, 0.625], ["O", 0.3429, 0.3187, 0.9226], ["O", 0.8146, 0.668, 0.9672], ["Nb", 0.9721, 0.236, 0.6878], ["O", 0.9889, 0.9809, 0.5631], ["Nb", 0.2012, 0.9642, 0.6708], ["Sc", 0.4576, 0.285, 0.6308], ["O", 0.7702, 0.8631, 0.9163], ["Sc", 0.3344, 0.4776, 0.5855], ["O", 0.1045, 0.9273, 0.8191], ["Sc", 0.6521, 0.5141, 0.8851], ["Sc", 0.4817, 0.939, 0.6361], ["Nb", 0.361, 0.4753, 0.9024], ["O", 0.8357, 0.5465, 0.6643], ["Sc", 0.6677, 0.1833, 0.9439], ["O", 0.201, 0.8441, 0.5632], ["O", 0.5968, 0.9079, 0.658], ["O", 0.3448, 0.1431, 0.5628], ["O", 0.2136, 0.81, 0.9648], ["O", 0.8627, 0.0072, 0.872], ["O", 0.7357, 0.7415, 0.663], ["O", 0.935, 0.2916, 0.8767], ["O", 0.5117, 0.0136, 0.565], ["O", 0.3196, 0.5703, 0.925], ["Nb", 0.1079, 0.7951, 0.9033], ["O", 0.7891, 0.1303, 0.6906], ["O", 0.1711, 0.3215, 0.5642], ["O", 0.0921, 0.5979, 0.9072], ["O", 0.6607, 0.345, 0.9648], ["O", 0.0521, 0.892, 0.65], ["O", 0.3488, 0.1709, 0.9659], ["O", 0.8753, 0.2873, 0.6127], ["O", 0.8045, 0.6504, 0.5659], ["O", 0.4818, 0.4643, 0.9682], ["O", 0.1789, 0.0043, 0.6044], ["O", 0.1516, 0.0003, 0.7054], ["O", 0.1217, 0.2627, 0.6126], ["O", 0.8506, 0.8571, 0.8164], ["Nb", 0.5151, 0.8242, 0.5846], ["Sc", 0.073, 0.0793, 0.6356], ["O", 0.8452, 0.9055, 0.7119], ["O", 0.0772, 0.3296, 0.6574], ["O", 0.0288, 0.7072, 0.6024], ["O", 0.6861, 0.8638, 0.9652], ["O", 0.9406, 0.7122, 0.9186], ["Sc", 0.3322, 0.999, 0.9473], ["Nb", 0.4909, 0.3434, 0.9457], ["Nb", 0.7128, 0.8323, 0.8835], ["O", 0.8349, 0.1685, 0.5654], ["O", 0.4445, 0.3968, 0.6033], ["O", 0.1826, 0.5269, 0.6021], ["O", 0.8155, 0.4813, 0.8769], ["O", 0.9256, 0.9871, 0.6093], ["O", 0.6529, 0.0431, 0.9174], ["Nb", 0.1511, 0.6739, 0.5859], ["O", 0.9092, 0.632, 0.8265], ["O", 0.2274, 0.5261, 0.9748], ["O", 0.7801, 0.7242, 0.8662], ["Sc", 0.9922, 0.1418, 0.582], ["Sc", 0.6863, 0.1754, 0.5883], ["Sc", 0.7552, 0.9265, 0.6756], ["O", 0.8182, 0.1489, 0.963], ["O", 0.5092, 0.5086, 0.563], ["O", 0.0188, 0.9813, 0.7594], ["O", 0.9758, 0.1391, 0.9185]]}, "structure_after_r2scan": {"lattice_angstrom": [[9.567, 5.524, 0.0], [-9.567, 5.524, 0.0], [0.0, 0.0, 53.03]], "sites_fractional": [["Ga", 0.0021, 0.5032, 0.5283], ["Ga", 0.1705, 0.8349, 0.5285], ["Ga", 0.9984, 0.9934, 0.5287], ["Ga", 0.1662, 0.3307, 0.5293], ["Ga", 0.3329, 0.6689, 0.5282], ["Ga", 0.3348, 0.1659, 0.5281], ["Ga", 0.4999, 0.5019, 0.5287], ["Ga", 0.6664, 0.8334, 0.5282], ["Ga", 0.5004, 0.0014, 0.5298], ["Ga", 0.6657, 0.3341, 0.5307], ["Ga", 0.8279, 0.6612, 0.5305], ["Ga", 0.833, 0.1654, 0.53], ["N", 0.168, 0.6688, 0.516], ["N", 0.3354, 0.0, 0.5163], ["N", 0.1659, 0.163, 0.5171], ["N", 0.3319, 0.5, 0.5172], ["N", 0.5002, 0.8358, 0.5167], ["N", 0.5011, 0.3346, 0.5172], ["N", 0.6668, 0.667, 0.5167], ["N", 0.8339, 0.0002, 0.5169], ["N", 0.6676, 0.169, 0.518], ["N", 0.8315, 0.4978, 0.5176], ["N", 0.9981, 0.8261, 0.5177], ["N", 0.9996, 0.3336, 0.5177], ["Ga", 0.1671, 0.6672, 0.4798], ["Ga", 0.334, 0.9998, 0.48], ["Ga", 0.1666, 0.1662, 0.4803], ["Ga", 0.3331, 0.5, 0.4803], ["Ga", 0.5, 0.8342, 0.4802], ["Ga", 0.5007, 0.3336, 0.4804], ["Ga", 0.667, 0.6668, 0.4802], ["Ga", 0.8334, 0.0004, 0.4803], ["Ga", 0.6668, 0.1673, 0.4808], ["Ga", 0.8326, 0.4997, 0.4806], ["Ga", 0.9994, 0.8317, 0.4805], ["Ga", 0.9998, 0.3332, 0.4806], ["N", 0.0, 0.5, 0.468], ["N", 0.1667, 0.8333, 0.468], ["N", 0.0, 0.0, 0.468], ["N", 0.1667, 0.3333, 0.468], ["N", 0.3333, 0.6667, 0.468], ["N", 0.3333, 0.1667, 0.468], ["N", 0.5, 0.5, 0.468], ["N", 0.6667, 0.8333, 0.468], ["N", 0.5, 0.0, 0.468], ["N", 0.6667, 0.3333, 0.468], ["N", 0.8333, 0.6667, 0.468], ["N", 0.8333, 0.1667, 0.468], ["Ga", 0.0, 0.5, 0.4311], ["Ga", 0.1667, 0.8333, 0.4311], ["Ga", 0.0, 0.0, 0.4311], ["Ga", 0.1667, 0.3333, 0.4311], ["Ga", 0.3333, 0.6667, 0.4311], ["Ga", 0.3333, 0.1667, 0.4311], ["Ga", 0.5, 0.5, 0.4311], ["Ga", 0.6667, 0.8333, 0.4311], ["Ga", 0.5, 0.0, 0.4311], ["Ga", 0.6667, 0.3333, 0.4311], ["Ga", 0.8333, 0.6667, 0.4311], ["Ga", 0.8333, 0.1667, 0.4311], ["N", 0.1667, 0.6667, 0.4191], ["N", 0.3333, 1.0, 0.4191], ["N", 0.1667, 0.1667, 0.4191], ["N", 0.3333, 0.5, 0.4191], ["N", 0.5, 0.8333, 0.4191], ["N", 0.5, 0.3333, 0.4191], ["N", 0.6667, 0.6667, 0.4191], ["N", 0.8333, 1.0, 0.4191], ["N", 0.6667, 0.1667, 0.4191], ["N", 0.8333, 0.5, 0.4191], ["N", 0.0, 0.8333, 0.4191], ["N", 1.0, 0.3333, 0.4191], ["Ga", 0.1667, 0.6667, 0.3822], ["Ga", 0.3333, 1.0, 0.3822], ["Ga", 0.1667, 0.1667, 0.3822], ["Ga", 0.3333, 0.5, 0.3822], ["Ga", 0.5, 0.8333, 0.3822], ["Ga", 0.5, 0.3333, 0.3822], ["Ga", 0.6667, 0.6667, 0.3822], ["Ga", 0.8333, 1.0, 0.3822], ["Ga", 0.6667, 0.1667, 0.3822], ["Ga", 0.8333, 0.5, 0.3822], ["Ga", 0.0, 0.8333, 0.3822], ["Ga", 1.0, 0.3333, 0.3822], ["N", 0.0, 0.5, 0.3701], ["N", 0.1667, 0.8333, 0.3701], ["N", 0.0, 0.0, 0.3701], ["N", 0.1667, 0.3333, 0.3701], ["N", 0.3333, 0.6667, 0.3701], ["N", 0.3333, 0.1667, 0.3701], ["N", 0.5, 0.5, 0.3701], ["N", 0.6667, 0.8333, 0.3701], ["N", 0.5, 0.0, 0.3701], ["N", 0.6667, 0.3333, 0.3701], ["N", 0.8333, 0.6667, 0.3701], ["N", 0.8333, 0.1667, 0.3701], ["Ga", 0.0, 0.5, 0.3332], ["Ga", 0.1667, 0.8333, 0.3332], ["Ga", 0.0, 0.0, 0.3332], ["Ga", 0.1667, 0.3333, 0.3332], ["Ga", 0.3333, 0.6667, 0.3332], ["Ga", 0.3333, 0.1667, 0.3332], ["Ga", 0.5, 0.5, 0.3332], ["Ga", 0.6667, 0.8333, 0.3332], ["Ga", 0.5, 0.0, 0.3332], ["Ga", 0.6667, 0.3333, 0.3332], ["Ga", 0.8333, 0.6667, 0.3332], ["Ga", 0.8333, 0.1667, 0.3332], ["N", 0.1667, 0.6667, 0.3211], ["N", 0.3333, 1.0, 0.3211], ["N", 0.1667, 0.1667, 0.3211], ["N", 0.3333, 0.5, 0.3211], ["N", 0.5, 0.8333, 0.3211], ["N", 0.5, 0.3333, 0.3211], ["N", 0.6667, 0.6667, 0.3211], ["N", 0.8333, 1.0, 0.3211], ["N", 0.6667, 0.1667, 0.3211], ["N", 0.8333, 0.5, 0.3211], ["N", 0.0, 0.8333, 0.3211], ["N", 1.0, 0.3333, 0.3211], ["H", 0.3333, 1.0, 0.3019], ["H", 0.1667, 0.1667, 0.3019], ["H", 0.3333, 0.5, 0.3019], ["H", 0.5, 0.8333, 0.3019], ["H", 0.6667, 0.6667, 0.3019], ["H", 0.6667, 0.1667, 0.3019], ["H", 0.8333, 0.5, 0.3019], ["H", 0.0, 0.8333, 0.3019], ["H", 1.0, 0.3333, 0.3019], ["Ga", 0.9995, 0.504, 0.9974], ["Ga", 0.17, 0.8271, 0.9989], ["Ga", 0.0005, 0.0024, 0.9998], ["Ga", 0.1759, 0.3581, 0.9997], ["Ga", 0.3245, 0.6534, 0.0016], ["Ga", 0.3335, 0.1687, 0.001], ["Ga", 0.5035, 0.4997, 0.0023], ["Ga", 0.6653, 0.832, 0.9999], ["Ga", 0.4994, 0.0002, 0.9992], ["Ga", 0.667, 0.335, 0.0006], ["Ga", 0.8335, 0.6694, 0.0004], ["Ga", 0.8326, 0.1644, 0.9991], ["N", 0.163, 0.6632, 0.013], ["N", 0.3318, 0.999, 0.0118], ["N", 0.1666, 0.1767, 0.01], ["N", 0.3423, 0.5009, 0.0151], ["N", 0.4945, 0.829, 0.0105], ["N", 0.5015, 0.3314, 0.0133], ["N", 0.6668, 0.6693, 0.0127], ["N", 0.8328, 0.0, 0.0122], ["N", 0.6682, 0.1668, 0.0115], ["N", 0.8338, 0.5006, 0.0121], ["N", 0.0064, 0.8378, 0.011], ["N", 0.998, 0.3349, 0.0102], ["Ga", 0.1653, 0.6661, 0.0492], ["Ga", 0.3328, 0.9991, 0.0486], ["Ga", 0.1666, 0.1687, 0.0482], ["Ga", 0.3343, 0.4999, 0.0506], ["Ga", 0.4991, 0.8327, 0.0483], ["Ga", 0.5006, 0.333, 0.0495], ["Ga", 0.6668, 0.6673, 0.0492], ["Ga", 0.8333, 0.0003, 0.0489], ["Ga", 0.667, 0.1668, 0.0486], ["Ga", 0.834, 0.5, 0.0486], ["Ga", 0.0015, 0.8339, 0.0484], ["Ga", 0.9994, 0.334, 0.0481], ["N", 0.0, 0.5, 0.061], ["N", 0.1667, 0.8333, 0.061], ["N", 0.0, 0.0, 0.061], ["N", 0.1667, 0.3333, 0.061], ["N", 0.3333, 0.6667, 0.061], ["N", 0.3333, 0.1667, 0.061], ["N", 0.5, 0.5, 0.061], ["N", 0.6667, 0.8333, 0.061], ["N", 0.5, 0.0, 0.061], ["N", 0.6667, 0.3333, 0.061], ["N", 0.8333, 0.6667, 0.061], ["N", 0.8333, 0.1667, 0.061], ["Ga", 0.0, 0.5, 0.098], ["Ga", 0.1667, 0.8333, 0.098], ["Ga", 0.0, 0.0, 0.098], ["Ga", 0.1667, 0.3333, 0.098], ["Ga", 0.3333, 0.6667, 0.098], ["Ga", 0.3333, 0.1667, 0.098], ["Ga", 0.5, 0.5, 0.098], ["Ga", 0.6667, 0.8333, 0.098], ["Ga", 0.5, 0.0, 0.098], ["Ga", 0.6667, 0.3333, 0.098], ["Ga", 0.8333, 0.6667, 0.098], ["Ga", 0.8333, 0.1667, 0.098], ["N", 0.1667, 0.6667, 0.11], ["N", 0.3333, 1.0, 0.11], ["N", 0.1667, 0.1667, 0.11], ["N", 0.3333, 0.5, 0.11], ["N", 0.5, 0.8333, 0.11], ["N", 0.5, 0.3333, 0.11], ["N", 0.6667, 0.6667, 0.11], ["N", 0.8333, 1.0, 0.11], ["N", 0.6667, 0.1667, 0.11], ["N", 0.8333, 0.5, 0.11], ["N", 0.0, 0.8333, 0.11], ["N", 1.0, 0.3333, 0.11], ["Ga", 0.1667, 0.6667, 0.1469], ["Ga", 0.3333, 1.0, 0.1469], ["Ga", 0.1667, 0.1667, 0.1469], ["Ga", 0.3333, 0.5, 0.1469], ["Ga", 0.5, 0.8333, 0.1469], ["Ga", 0.5, 0.3333, 0.1469], ["Ga", 0.6667, 0.6667, 0.1469], ["Ga", 0.8333, 1.0, 0.1469], ["Ga", 0.6667, 0.1667, 0.1469], ["Ga", 0.8333, 0.5, 0.1469], ["Ga", 0.0, 0.8333, 0.1469], ["Ga", 1.0, 0.3333, 0.1469], ["N", 0.0, 0.5, 0.159], ["N", 0.1667, 0.8333, 0.159], ["N", 0.0, 0.0, 0.159], ["N", 0.1667, 0.3333, 0.159], ["N", 0.3333, 0.6667, 0.159], ["N", 0.3333, 0.1667, 0.159], ["N", 0.5, 0.5, 0.159], ["N", 0.6667, 0.8333, 0.159], ["N", 0.5, 0.0, 0.159], ["N", 0.6667, 0.3333, 0.159], ["N", 0.8333, 0.6667, 0.159], ["N", 0.8333, 0.1667, 0.159], ["Ga", 0.0, 0.5, 0.1959], ["Ga", 0.1667, 0.8333, 0.1959], ["Ga", 0.0, 0.0, 0.1959], ["Ga", 0.1667, 0.3333, 0.1959], ["Ga", 0.3333, 0.6667, 0.1959], ["Ga", 0.3333, 0.1667, 0.1959], ["Ga", 0.5, 0.5, 0.1959], ["Ga", 0.6667, 0.8333, 0.1959], ["Ga", 0.5, 0.0, 0.1959], ["Ga", 0.6667, 0.3333, 0.1959], ["Ga", 0.8333, 0.6667, 0.1959], ["Ga", 0.8333, 0.1667, 0.1959], ["N", 0.1667, 0.6667, 0.208], ["N", 0.3333, 1.0, 0.208], ["N", 0.1667, 0.1667, 0.208], ["N", 0.3333, 0.5, 0.208], ["N", 0.5, 0.8333, 0.208], ["N", 0.5, 0.3333, 0.208], ["N", 0.6667, 0.6667, 0.208], ["N", 0.8333, 1.0, 0.208], ["N", 0.6667, 0.1667, 0.208], ["N", 0.8333, 0.5, 0.208], ["N", 0.0, 0.8333, 0.208], ["N", 1.0, 0.3333, 0.208], ["H", 0.3333, 1.0, 0.2272], ["H", 0.1667, 0.1667, 0.2272], ["H", 0.3333, 0.5, 0.2272], ["H", 0.5, 0.8333, 0.2272], ["H", 0.6667, 0.6667, 0.2272], ["H", 0.6667, 0.1667, 0.2272], ["H", 0.8333, 0.5, 0.2272], ["H", 0.0, 0.8333, 0.2272], ["H", 1.0, 0.3333, 0.2272], ["O", 0.0461, 0.5392, 0.643], ["O", 0.4347, 0.0519, 0.8786], ["Nb", 0.9386, 0.7741, 0.8398], ["O", 0.6343, 0.4673, 0.9235], ["O", 0.3413, 0.9433, 0.6596], ["Nb", 0.9999, 1.0, 0.7245], ["O", 0.5517, 0.8552, 0.8755], ["Nb", 0.986, 0.5612, 0.6738], ["O", 0.4604, 0.6565, 0.6036], ["O", 0.1937, 0.3767, 0.8839], ["O", 0.9462, 0.0662, 0.6669], ["O", 0.7241, 0.6479, 0.6101], ["O", 0.0364, 0.1837, 0.7174], ["O", 0.6618, 0.3417, 0.5668], ["Nb", 0.3333, 0.0187, 0.5867], ["O", 0.9895, 0.5248, 0.9627], ["O", 0.6192, 0.968, 0.6054], ["O", 0.4944, 0.1181, 0.6113], ["O", 0.5122, 0.4279, 0.6537], ["O", 0.4811, 0.1674, 0.9258], ["Nb", 0.6842, 0.5683, 0.6453], ["O", 0.9741, 0.0018, 0.9647], ["Sc", 0.1857, 0.6163, 0.9463], ["O", 0.154, 0.1218, 0.8791], ["O", 0.4571, 0.356, 0.8806], ["O", 0.9739, 0.412, 0.6933], ["Nb", 0.8297, 0.9894, 0.9463], ["O", 0.102, 0.7374, 0.6849], ["Nb", 0.92, 0.424, 0.8939], ["Nb", 0.0183, 0.1668, 0.8851], ["O", 0.3223, 0.8312, 0.916], ["Sc", 0.8284, 0.542, 0.945], ["O", 0.1972, 0.9728, 0.9167], ["O", 0.8204, 0.3505, 0.9229], ["O", 0.6407, 0.821, 0.5625], ["Nb", 0.6313, 0.4768, 0.5863], ["O", 0.6538, 0.3977, 0.6167], ["O", 0.0295, 0.5541, 0.5619], ["O", 0.2596, 0.1383, 0.6575], ["O", 0.5391, 0.6197, 0.8906], ["O", 0.0681, 0.8011, 0.8705], ["Nb", 0.9908, 0.969, 0.7974], ["Sc", 0.3423, 0.1608, 0.8935], ["O", 0.3302, 0.6822, 0.5631], ["O", 0.5078, 0.0242, 0.9649], ["O", 0.0296, 0.1324, 0.807], ["Sc", 0.9012, 0.8081, 0.591], ["O", 0.3339, 0.8347, 0.6029], ["Nb", 0.4864, 0.947, 0.8968], ["Nb", 0.0405, 0.3748, 0.6248], ["O", 0.3364, 0.3111, 0.9232], ["O", 0.8125, 0.6621, 0.9673], ["Nb", 0.9575, 0.2233, 0.6879], ["O", 0.9819, 0.9714, 0.563], ["Nb", 0.1899, 0.9519, 0.6714], ["Sc", 0.4333, 0.2559, 0.63], ["O", 0.7641, 0.8576, 0.9164], ["Sc", 0.3156, 0.4526, 0.5877], ["O", 0.0925, 0.9115, 0.8186], ["Sc", 0.6468, 0.5072, 0.8853], ["Sc", 0.4775, 0.9378, 0.6354], ["Nb", 0.3551, 0.4659, 0.9019], ["O", 0.8092, 0.5342, 0.6655], ["Sc", 0.664, 0.1778, 0.9437], ["O", 0.2032, 0.8525, 0.5637], ["O", 0.589, 0.9065, 0.658], ["O", 0.3514, 0.144, 0.5622], ["O", 0.2116, 0.8056, 0.9649], ["O", 0.8567, 0.9971, 0.8716], ["O", 0.7064, 0.7227, 0.6612], ["O", 0.9307, 0.2843, 0.8766], ["O", 0.5098, 0.0088, 0.5651], ["O", 0.3118, 0.5593, 0.9248], ["Nb", 0.1047, 0.7887, 0.9036], ["O", 0.776, 0.1163, 0.6916], ["O", 0.1629, 0.3129, 0.5637], ["O", 0.0851, 0.5892, 0.9074], ["O", 0.6582, 0.3394, 0.9648], ["O", 0.046, 0.889, 0.6495], ["O", 0.3459, 0.1652, 0.9663], ["O", 0.8647, 0.2696, 0.6124], ["O", 0.791, 0.6385, 0.5651], ["O", 0.4795, 0.4597, 0.9682], ["O", 0.2341, 0.063, 0.6087], ["O", 0.1339, 0.9821, 0.7062], ["O", 0.1254, 0.2671, 0.6121], ["O", 0.837, 0.8376, 0.8172], ["Nb", 0.5043, 0.8077, 0.5846], ["Sc", 0.0745, 0.0798, 0.6363], ["O", 0.8311, 0.891, 0.7114], ["O", 0.064, 0.3209, 0.6569], ["O", 0.0273, 0.7224, 0.601], ["O", 0.6837, 0.8577, 0.9652], ["O", 0.9369, 0.7062, 0.9188], ["Sc", 0.329, 0.9942, 0.9474], ["Nb", 0.4861, 0.3376, 0.9458], ["Nb", 0.7069, 0.8241, 0.8835], ["O", 0.8324, 0.1569, 0.565], ["O", 0.4304, 0.3751, 0.6029], ["O", 0.1705, 0.5243, 0.6023], ["O", 0.8074, 0.4706, 0.8771], ["O", 0.9332, 0.9831, 0.6093], ["O", 0.6437, 0.0354, 0.9172], ["Nb", 0.1468, 0.6759, 0.5861], ["O", 0.9027, 0.6182, 0.8276], ["O", 0.2279, 0.5239, 0.9748], ["O", 0.7747, 0.7148, 0.8671], ["Sc", 0.9914, 0.1353, 0.5819], ["Sc", 0.6815, 0.1581, 0.5884], ["Sc", 0.743, 0.9125, 0.6749], ["O", 0.8156, 0.1433, 0.9629], ["O", 0.4947, 0.4954, 0.5635], ["O", 0.9979, 0.9657, 0.76], ["O", 0.9681, 0.1291, 0.9179]]}, "definitions": "The barrier for holes is the channel's valence edge less the insulator's, and that for electrons is the insulator's conduction edge less the channel's. By our own rule, the glass's valence edge passes over one filled level for every 20 anions, which in oxides usually puts it 0.2 to 0.7 eV under the highest, and with nitrogen can put it further. Its conduction edge passes over up to as many empty levels that are spread over fewer than ten atoms.", "run_times": ["r²SCAN and HSE06 on the channel's crystal (4 atoms): 11 s on 16 vCPUs (Intel Xeon).", "melt, quench and vibrations of the glass with PET-MAD, 6 runs (99 atoms): 2,027 to 2,210 s each on 4 vCPUs (AMD EPYC).", "r²SCAN relaxation of the glass in the DFT code, 6 runs (99 atoms): 274 to 519 s each on 16 vCPUs (AMD EPYC, Intel Xeon).", "levels of the glass in the DFT code, once with HSE06 and twice with dielectric-dependent PBE0, 6 runs (99 atoms): 221 to 609 s each on 16 vCPUs (AMD EPYC, Intel Xeon).", "melt and quench of the insulator on the channel with PET-MAD, 10 runs (282 atoms): 1,311 to 2,755 s each on 16 vCPUs (AMD EPYC).", "r²SCAN relaxation of the stack in the DFT code, 10 runs (372 atoms): 383 to 1,367 s each on 16 vCPUs (AMD EPYC, Intel Xeon)."]}